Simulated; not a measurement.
{"formula": "MnCoAl2", "space_group": "P4/mmm", "property": "surface energy and work function", "of": {"face": "(1 1 0)", "termination": "half a plane of MnCo, with 2 Al at 1.42 Å beneath it as cut"}, "method": {"name": "r²SCAN on a slab", "program": "dft", "known_error": "In our r²SCAN tests on four faces of Fe and Ni, work functions were 0.25 to 1.0 eV too low, and Fe's mean surface energy matched measurement; other magnets' are untested."}, "notes": ["The surface stress is rough: in our test on one face of a metal, it went from 0.8 to 1.9 N/m with the mesh and the thickness.", "The moments are sizes, for each element's outermost atoms, however deep those lie. Each is within a sphere whose radius is about 0.4 of its atom's shortest bond, so a change in that bond at the face changes the value by that alone.", "The cut leaves half of one plane on each side, and a face that ends in a whole plane can have very different values.", "The cut breaks 22.8 Co–Al (2.54 Å), 22.8 Mn–Al (2.54 Å), 17.1 Mn–Co (2.84 Å) and 11.4 Al–Al (2.84 Å) bonds per nm², for the two new faces together.", "The slab is bare and stoichiometric. A learned potential (PET-OMat) chose its cut and starting positions, from which r²SCAN relaxed it. A reconstruction may have been missed, and no other thickness was tried.", "The remaining notes are on the crystal's structure and ground state.", "r²SCAN puts the magnetic metals Cr, Fe and Co too low in energy beside many of their compounds, so one that has been made can seem unstable, most of all where that element is among its competing phases.", "r²SCAN can give a metal moments that are too large, or that the real one lacks, and can choose the wrong order."], "caution": "Some of these results are doubtful; see the notes after them.", "structure": {"cell": {"a": 4.021, "c": 3.092}, "sites": [["Mn", "1a", 0, 0, 0], ["Co", "1c", 0.5, 0.5, 0], ["Al", "2e", 0, 0.5, 0.5]], "relaxed_in": "r²SCAN", "starting_structure": "a calculated one from the Alexandria database", "slab": {"atoms": 32, "thickness_A": 11.4, "surface_cell": {"a": 3.09, "b": 11.37, "gamma": 90.0}}}, "values": {"surface_energy_J_per_m2": 2.27, "work_function_eV": 3.94, "tensile_surface_stress_averaged_over_directions_N_per_m": 1.4, "outer_atoms_move_out_from_slab_middle_A": {"Mn": 0.28, "Co": -0.33}, "moment_within_spheres_of_topmost_atoms_μB": {"Mn": 4.04, "Co": 1.53}, "their_moment_within_spheres_in_the_crystal_μB": {"Mn": 2.9, "Co": 0.93}}, "ground_state": {"method": "r²SCAN", "program": "dft", "energy_above_hull_meV_per_atom": 58, "magnetic_order": "ferrimagnetic"}, "notes_on_the_results": {"notes": ["The slab was started in the crystal's magnetic order, and no other was tried, but the spins of some Co atoms near a face turned over.", "Another cut of this face gives 2.32 J/m², as the mean of its two sides.", "Another cut of this face gives 2.22 J/m².", "The remaining notes are on the crystal's structure and ground state.", "Another structure of this formula, one from the Materials Project in space group P4/mmm too but with its atoms arranged differently, lies 37 meV per atom below the crystal."]}, "run_times": {"this_property": ["The learned potential PET-OMat, first guess at the structure, which DFT may not use (4 atoms): 9 s on 4 vCPUs (AMD EPYC).", "The learned potential PET-OMat, screening and relaxations of candidate slabs, 4 runs (at most 96 atoms): from 28 s (1 face) to 2.8 min (13 faces) on 16 vCPUs (AMD EPYC), summing to 4.4 min.", "r²SCAN relaxation in a fixed cell, 5 runs (spin-polarised, cell with vacuum): from 24 s (12 atoms, 108 k-points, 5 steps) to 2.7 min (32 atoms, 48 k-points, 5 steps) on 16 vCPUs, summing to 4.8 min.", "r²SCAN single point, 6 runs (spin-polarised): from 16 s (16 atoms, 196 k-points, cell with vacuum) to 2.0 min (32 atoms, 90 k-points, cell with vacuum) on 16 vCPUs, summing to 5.2 min.", "r²SCAN single point, 3 runs (4 atoms, spin-polarised): from 28 s (4,116 k-points) to 76 s (4,140 k-points) on 4 vCPUs (Intel Xeon), summing to 2.6 min.", "Together these used 4.0 vCPU-hours.", "These runs were for 5 cuts of its faces together."]}}